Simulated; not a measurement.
{"formula": "BaZnTe2O7", "space_group": "Ama2", "property": "point defect", "of": {"defect": "interstitial H"}, "method": {"name": "HSE06 supercell at one k-point, with the atoms held where r²SCAN left them after a search in PBEsol, and corrected for its size", "program": "VASP 6.6.1, with our DFT code for the band gap and the permittivities, and pydefect 0.10.1 for the correction"}, "notes": ["Charges from +1 to −1 were calculated, in a supercell of 88 atoms whose images lie 10.2 Å apart. There, at one mean-value k-point, away from Γ, VASP relaxed eleven defect structures with PBEsol, and then, with r²SCAN, the best at each charge that the defect held. A relaxation stops, often at its first step in the second functional, once it is predicted to gain under 4 meV more in the first or 8 meV in the second, and that gain is counted. One that runs out of steps may have up to 50 meV left. The size correction (after Kumagai and Oba) uses a static permittivity of 9.3 to 19.0 by axis.", "Only its likeliest places were calculated, so a lower one may have been missed. Only the nearest neighbours are listed, so longer bonds may be left out.", "The remaining notes are on the crystal's structure and ground state.", "The gap of an oxide of Zn, Cd, In or tetravalent Sn in r²SCAN is often half the real one."], "caution": "Some of these results are doubtful; see the notes after them.", "values": {"host_band_gap_eV": 3.57, "stable_charges": [1, -1], "transition_levels": [{"charges": "+1/-1", "above_valence_band_eV": 2.51, "below_conduction_band_eV": 1.06}]}, "structure": {"cell": {"a": 5.56, "b": 15.405, "c": 7.323}, "sites": [["Ba", "4b", 0.25, 0.2105, 0], ["Zn", "4b", 0.25, 0.1152, 0.4838], ["Te", "4b", 0.25, 0.4223, 0.7385], ["Te", "4b", 0.25, 0.4266, 0.2547], ["O", "4a", 0, 0, 0.1287], ["O", "4b", 0.25, 0.3654, 0.4985], ["O", "4b", 0.25, 0.4841, 0.9669], ["O", "8c", 0.006, 0.1443, 0.6894], ["O", "8c", 0.0061, 0.3442, 0.8092]], "relaxed_in": "r²SCAN", "starting_structure": "a measured one from the Crystallography Open Database"}, "ground_state": {"method": "r²SCAN", "program": "our DFT code", "energy_above_hull_meV_per_atom": 0, "magnetic_order": "none"}, "notes_on_the_results": {"notes": ["VASP then ran HSE06 on five of the defect's structures and on the perfect cell, with the atoms held. Those are the states that were stable in r²SCAN or might become so, and the hybrid hasn't tested any other charge. The valence-band top is the perfect cell's highest level, moved by r²SCAN's step from its k-point to the true top, and the gap of 3.6 eV is HSE06's by our DFT code. These values leave out spin–orbit coupling, which hardly changes the ground state's gap.", "As the Fermi level rises through the gap, the defect's charge goes from +1 to −1. (+1/−1) lies 2.51 eV above the valence-band top and 1.06 eV below the conduction-band bottom. It takes more than one electron at once (negative U), and there the charge 0 lies 0.36 eV higher.", "Counting from the valence-band top, the study from r²SCAN's energies, in the same gap, has (+1/0) at 2.52 eV; (0/−1) unsettled at 2.74 eV. That study's energy at a charge of 0 isn't plain r²SCAN's, whose self-interaction tends to spread a carrier. The trapped electron's energy is taken from its orbital, as calculated in the same structure without that carrier. Not all of that study's levels are settled.", "At a charge of +1, it has 2 O at 1.12 to 1.33 Å. At a charge of −1, it has 1 O at 1.03 Å.", "With self-interaction taken out, the study in r²SCAN traps an electron 1.05 eV from the conduction-band bottom, at a charge of 0. Methods can differ by half an eV or more on such a carrier, even on one structure.", "In r²SCAN the lowest state at a charge of −1 came from the proton's own structure, and lies 0.43 eV below the best from the other starting structures. From +1 to that state the H stays bonded to O, and one Te–O bond lengthens from 2.00 to 2.49 Å.", "HSE06 often makes so wide a gap too narrow, by a few tenths of an eV or, in the widest, by over 2 eV, so levels may lie further from one edge or both than is given, and one just inside the true gap may be missed."], "on_the_method": {"known_error": "This sort of defect wasn't checked systematically, but donors' levels deeper than 0.1 eV were 0.3 eV from measured ones on average, and anion vacancies' 0.5 eV."}}, "run_times": {"this_property": ["Our DFT code, r²SCAN single point (22 atoms, 36 k-points): 19 s on 4 vCPUs (AMD EPYC).", "Our DFT code, HSE06 single point with band energies (22 atoms, 36 k-points, bands at 2 k-points): 2.7 min on 16 vCPUs (AMD EPYC).", "Our DFT code, r²SCAN single point with band energies (22 atoms, 64 k-points, bands at 4 k-points): 25 s on 4 vCPUs (AMD EPYC).", "Our DFT code, r²SCAN DFPT Γ-point phonons, permittivity and Born charges with their ground state (22 atoms, 48 k-points, further k-points of its own for the field's response): 2.1 min on 16 vCPUs (AMD EPYC).", "pydefect, finite-size charge corrections, 23 runs: 2 to 5 s each on 4 vCPUs, summing to 69 s.", "Its runs, timed or not, include those on the perfect crystal, and the semilocal search for the defect's structures."]}}